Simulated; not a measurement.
{"formula": "GaAs", "space_group": "Pa-3", "property": "band gap", "method": {"name": "HSE06, without phonons or spin–orbit coupling", "program": "dft", "known_error": "In our tests HSE06 closed several narrow gaps, of up to 0.3 eV, and an optical one of 0.75 eV. A zero can also be false where the real crystal has a lower symmetry."}, "caution": "The crystal's structure or ground state is in some doubt; see the notes after the results.", "structure": {"cell": {"a": 6.961}, "sites": [["Ga", "8c", 0.1573, 0.1573, 0.1573], ["As", "8c", 0.3574, 0.3574, 0.3574]], "relaxed_in": "r²SCAN", "starting_structure": "a calculated one from the Open Quantum Materials Database"}, "values": {"band_gap_eV": 0.0}, "measured": ["Measured on GaAs (F-43m): band gap 1.4 eV (300 K).", "Measured on GaAs (F-43m): band gap 1.42 eV (300 K, bulk).", "Measured on GaAs (phase not stated): band gap 1.43 eV (near room temperature)."], "ground_state": {"method": "r²SCAN", "program": "dft", "energy_above_hull_meV_per_atom": 164, "band_gap_eV": 0.0, "magnetic_order": "none"}, "notes_on_the_results": {"notes": ["The bands touch, cross or nearly do, so any gap is under 0.05 eV.", "The band edges aren't followed once the gap has closed, so how far the bands overlap or have crossed is unknown.", "The remaining notes are on the crystal's structure and ground state.", "The crystal lies 164 meV per atom above another structure of this formula, a measured one (COD 9008845) in space group F-43m.", "The ground state's bands, in r²SCAN, touch or overlap only slightly, and that functional can close a real gap."]}, "run_times": {"this_property": ["HSE06 single point with band energies (16 atoms, 54 k-points, bands at 1 k-point): 74 s on 16 vCPUs (AMD EPYC)."]}}